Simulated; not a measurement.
{"formula": "AuBe", "space_group": "P2_13", "property": "surface energy and work function", "of": {"face": "(1 1 0)", "terminations": ["half a plane of Be, with Be at 0.38 Å beneath it as cut", "half a plane of Be, with AuBe at 0.64 Å beneath it as cut"]}, "method": {"name": "r²SCAN on a slab", "program": "dft", "known_error": "In our r²SCAN tests, work functions were 0.2 eV too low on average and up to 0.7 (37 faces of 16 crystals), and five elements' mean surface energies within 21% of measurement; compounds' are untested."}, "notes": ["The surface stress is rough: in our test on one face of a metal, it went from 0.8 to 1.9 N/m with the mesh and the thickness.", "The cut leaves half of one plane on each side, and a face that ends in a whole plane can have very different values.", "The cut breaks 33.8 Au–Be (2.50 to 2.51 Å) and 12.9 Au–Au (2.90 Å) bonds per nm², for the two new faces together.", "The slab's two sides differ, so its energy and stress are their means, and any pair of numbers is in the order of the terminations.", "The slab is bare and stoichiometric. A learned potential (PET-OMat) chose its cut and starting positions, from which r²SCAN relaxed it, with its middle held. A reconstruction may have been missed, and no other thickness was tried.", "The values leave out spin–orbit coupling."], "caution": "Some of these results are doubtful; see the notes after them.", "values": {"mean_surface_energy_J_per_m2": 1.36, "work_function_eV": [4.68, 4.67], "mean_tensile_surface_stress_averaged_over_directions_N_per_m": 0.7, "outer_atoms_move_out_from_slab_middle_A": [{"Be": -0.39}, {"Be": -0.41}]}, "structure": {"cell": {"a": 4.687}, "sites": [["Au", "4a", 0.0956, 0.0956, 0.0956], ["Be", "4a", 0.4039, 0.4039, 0.4039]], "relaxed_in": "r²SCAN", "starting_structure": "a measured one from the Crystallography Open Database", "slab": {"atoms": 64, "thickness_A": 13.3, "surface_cell": {"a": 4.69, "b": 13.26, "gamma": 90.0}}}, "ground_state": {"method": "r²SCAN", "program": "dft", "energy_above_hull_meV_per_atom": 0, "magnetic_order": "none"}, "notes_on_the_results": {"notes": ["Relaxing forms new Be–Be bonds of 2.22 Å.", "It moves Au atoms by up to 1.3 Å, so the values are of a face that has rearranged, and may no longer end as it was cut.", "Another cut of this face gives 1.33 J/m², as the mean of its two sides.", "Another cut of this face gives 1.39 J/m².", "The remaining notes are on the crystal's structure and ground state.", "Learned potentials relaxed some other structures of this formula and put them higher, and DFT didn't calculate them, so one may still be lower."]}, "run_times": {"this_property": ["The learned potential PET-OMat, first guess at the structure, which DFT may not use (8 atoms): 9 s on 4 vCPUs (AMD EPYC).", "The learned potential PET-OMat, screening and relaxations of candidate slabs, 3 runs (at most 112 atoms): from 52 s (1 face) to 3.5 min (8 faces) on 16 vCPUs, summing to 5.3 min.", "r²SCAN relaxation in a fixed cell, 6 runs (cell with vacuum): from 25 s (32 atoms, 36 k-points, 5 steps) to 2.3 min (64 atoms, 24 k-points, 5 steps) on 16 vCPUs (AMD EPYC), summing to 7.4 min.", "r²SCAN single point, 8 runs: from 23 s (32 atoms, 81 k-points, cell with vacuum) to 2.7 min (64 atoms, 45 k-points, cell with vacuum) on 16 vCPUs (AMD EPYC), summing to 10 min.", "r²SCAN single point, 3 runs (8 atoms): from 40 s (2,016 k-points) to 86 s (1,944 k-points) on 4 vCPUs (AMD EPYC), summing to 3.2 min.", "Together these used 6.4 vCPU-hours.", "These runs were for 6 cuts of its faces together."]}}